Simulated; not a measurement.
{"formula": "K2Nd2IrO7", "space_group": "R-3c", "property": "orbital make-up of the electronic states", "method": {"name": "r²SCAN, with Löwdin's projections of the states", "program": "our DFT code", "known_error": "In our tests on 61 crystals, our DFT code and VASP agreed within 0.05 eV on a centre and 1 point on a share nine times in ten, but another choice of orbitals often changes a share by 10 to 60% of itself, and typically moves a centre by 0.1 eV, or by 0.3 for an early metal's d and 0.7 for a metal's p."}, "notes": ["Our DFT code projects the states on free atoms' orbitals, made orthogonal by Löwdin's method, and our own script averages over energy, so counts and shares are approximate.", "A shell's centre is the mean energy of the middle 80% of its filled states, over all its element's atoms, and its marks are the means around their 10% and 90% points. Its count includes its share of the bonds, so a formally empty shell has one too.", "What a shell has below the lowest energy that is counted, as in the 2s bands of N, O and F, is left out, so its count can be short.", "Energies are from the valence-band top, and states are counted down to −12 eV, or −17 for K 3p. A shell may have gaps between its marks, so its centre is a mean and needn't be a level. Weight in a distant band can pull a mark far out, and the centre too.", "The shares of the highest filled and the lowest empty state are means over any states that are degenerate with them. Those within 0.3 eV can differ, since a flatter band nearby can outweigh that state.", "The rest of the states lies in shells that aren't named, such as most elements' outer s, or in no orbital, as between the atoms. Most metals' empty p shells aren't projected on, so their neighbours' counts and shares take in part of that weight.", "The d shell of Nd is wide enough to take in part of the neighbours' states, so its weight in the filled states can be too high.", "These states are calculated without spin–orbit coupling, which would split Ir 5d.", "The remaining notes are on the crystal's structure and ground state.", "Nd is calculated as trivalent, with its 4f electrons held in the core, so their moment and levels are left out. Its PAW file is pslibrary's, regenerated with an added f projector that was set by agreement with VASP.", "With spin–orbit coupling a gap in r²SCAN is usually too narrow, so it needn't be nearer the real one than the gap without.", "The ground state's values with spin–orbit coupling are our DFT code's without it, plus the changes that VASP finds in r²SCAN, since our DFT code can't add it with our PAW files that hold 4f electrons in the core.", "The magnetic orders were compared without spin–orbit coupling, which is strong on Ir, and can change which is lowest.", "r²SCAN can choose the wrong magnetic order, or give one to a crystal that really has none."], "caution": "The crystal's structure or ground state is in some doubt; see the notes after the results.", "structure": {"cell": {"a": 5.67, "c": 38.152}, "sites": [["K", "12c", 0, 0, 0.0869], ["Nd", "12c", 0, 0, 0.191], ["Ir", "6b", 0, 0, 0], ["O", "6a", 0, 0, 0.25], ["O", "36f", 0.0135, 0.4306, 0.1939]], "relaxed_in": "r²SCAN", "starting_structure": "a calculated one from the Materials Project"}, "values": {"filled_shells": {"K 3p": {"electrons_per_atom": 6.0, "centre_eV": -12.13, "lower_mark_eV": -12.5, "upper_mark_eV": -11.9}, "Nd 5d": {"electrons_per_atom": 1.2, "centre_eV": -2.3, "lower_mark_eV": -5.2, "upper_mark_eV": -0.6}, "Ir 5d": {"electrons_per_atom": 6.0, "centre_eV": -4.91, "lower_mark_eV": -6.2, "upper_mark_eV": -0.2}, "O 2p": {"electrons_per_atom": 4.9, "centre_eV": -2.17, "lower_mark_eV": -5.3, "upper_mark_eV": -0.5}}, "shares_within_0.3_eV_of_the_valence_band_top_percent": {"O 2p": 64, "Ir 5d": 29, "Nd 5d": 3, "the rest": 3}, "shares_within_0.3_eV_of_the_conduction_band_bottom_percent": {"Ir 5d": 49, "O 2p": 43, "Nd 5d": 4, "the rest": 3}, "shares_of_the_highest_filled_state_percent": {"O 2p": 68, "Ir 5d": 27, "Nd 5d": 2, "the rest": 2}, "shares_of_the_lowest_empty_state_percent": {"Ir 5d": 51, "O 2p": 39, "Nd 5d": 6, "the rest": 4}}, "ground_state": {"method": "r²SCAN", "program": "our DFT code", "energy_above_hull_meV_per_atom": 0, "magnetic_order_without_4f_moments": "antiferromagnetic"}, "notes_on_the_results": {"notes": ["The highest energy at which K 3p holds most of the states is −11.82 eV, and the next band begins 5.40 eV above that.", "The remaining notes are on the crystal's structure and ground state.", "The ground state's band edges weren't searched for again with spin–orbit coupling, so its gap with that may be too wide.", "Without a U, the gap in r²SCAN of a compound with moments on an open d shell can be several times too narrow."]}, "run_times": {"this_property": ["Our DFT code, r²SCAN single point with density of states (48 atoms, 45 k-points, 300-point k-mesh for the density of states, spin-polarised): 6.1 min on 16 vCPUs (AMD EPYC)."]}}